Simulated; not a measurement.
{"formula": "LaCo2Ga3", "space_group": "Cmcm", "property": "Bader charges", "method": {"name": "r²SCAN, with Bader's analysis of the density", "program": "our DFT code", "known_error": "In our tests on over 100 crystals, our DFT code's and VASP's mean charges of an element differed by 0.01 e in the median, and by about 0.3 e at most, in perchlorates, where our DFT code's match a calculation with all the electrons."}, "notes": ["Sites are numbered by element in the order of the structure's list, and are given only where an element's atoms differ by 0.05 e or more.", "A Bader charge is not an oxidation state: in a salt it's usually smaller, and in an alloy it also counts how the atoms share the space.", "Our own script averages the atoms' charges, and gives any maximum of the density on a bond between two like atoms of a non-metal or metalloid to those atoms.", "Electrons between the atoms, as in an electride, count as an atom's unless the density has a maximum there.", "The remaining notes are on the crystal's structure and ground state.", "r²SCAN puts the magnetic metals Cr, Fe and Co too low in energy beside many of their compounds, so one that has been made can seem unstable, most of all where that element is among its competing phases.", "r²SCAN can give a metal moments that are too large, or that the real one lacks, and can choose the wrong order."], "values": {"mean_charges_e": {"La": 1.38, "Co": -0.33, "Ga": -0.24}, "charges_of_unlike_sites_e": {"Ga1": -0.15, "Ga2": -0.28}, "mean_basin_volumes_Å3": {"La": 22.6, "Co": 14.2, "Ga": 16.7}}, "structure": {"cell": {"a": 10.05, "b": 8.029, "c": 5.006}, "sites": [["La", "4c", 0, 0.1608, 0.25], ["Co", "8e", 0.2906, 0, 0], ["Ga", "4c", 0, 0.5617, 0.25], ["Ga", "8g", 0.1919, 0.7753, 0.25]], "relaxed_in": "r²SCAN", "starting_structure": "a calculated one from the Alexandria database"}, "ground_state": {"method": "r²SCAN", "program": "our DFT code", "energy_above_hull_meV_per_atom": 32, "magnetic_order": "antiferromagnetic"}, "run_times": {"this_property": ["Our DFT code, r²SCAN single point with Bader charges (24 atoms, 240 k-points, spin-polarised): 2.3 min on 16 vCPUs (AMD EPYC)."]}}